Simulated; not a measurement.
{"formula": "EuMo6Se8", "space_group": "R-3", "property": "relaxed structure and formation energy", "method": {"name": "r²SCAN", "program": "dft", "known_error": "On compounds other than oxides and halides in our tests, it missed measured formation enthalpies by 0.06 eV per atom and volumes by 1.6% on average. Its competing phases and elements may have used any of our builds. Put on one zero, their energies agreed within 0.13 meV per atom in nine of ten, but about one magnetic run in fifty ended in another state."}, "notes": ["A learned potential took the relaxation's first steps, and DFT finished it. No distortion of lower symmetry was looked for, except any that an order of spins or orbitals brings, so the crystal may be unstable against one.", "The hull is built from a list of measured and predicted phases of these elements, in the same method. Most of those were relaxed by a learned potential and then loosely by DFT, which in a few left the potential's cell as it was.", "In our tests the cohesive energies of 22 transition metals missed by 0.4 eV per atom on average, and a compound carries its elements' errors in proportion.", "The states at the Fermi level are averaged over about 0.1 eV.", "A label such as Se1 counts that element's sites, in the structure's order.", "Our list of phases has no other structure of this formula, so none was compared.", "r²SCAN can make the volume of a compound of divalent Eu 5% too small.", "r²SCAN can choose the wrong magnetic order in a metal."], "caution": "Some of these results are doubtful; see the notes after them.", "values": {"formation_energy_eV_per_atom": -0.85, "energy_above_hull_meV_per_atom": 0, "cohesive_energy_eV_per_atom": 4.6, "band_gap_eV": 0.0, "states_at_fermi_level_per_eV_per_atom": 0.64, "unenhanced_sommerfeld_coefficient_mJ_per_K2_per_mol_of_atoms": 1.52, "density_g_per_cm3": 7.04, "volume_Å3_per_atom": 21.39, "magnetic_order": "antiferromagnetic", "kind_of_order_is_decided_in_this_method": false, "net_moment_μB_per_formula_unit": 0.0, "dimensions_of_bonding": 3, "is_polar": false, "nearest_neighbours_Å": {"Mo–Se": 2.52, "Eu–Se": 2.93}, "neighbours": {"Eu": "8 Se (2 at 2.93 and 6 at 3.21 Å) [EuSe₈ cube]", "Mo": "5 Se at 2.52 to 2.78 Å and 4 Mo (2 at 2.66 and 2 at 2.69 Å)", "Se1": "3 Mo at 2.52 Å and 1 Eu at 2.93 Å", "Se2": "4 Mo at 2.58 to 2.78 Å and 1 Eu at 3.21 Å"}, "lowest_mixture_of_other_formulas": [{"formula": "MoSe2", "space_group": "R3m", "share_of_atoms": 0.7, "formation_energy_eV_per_atom": -0.749, "structure_is_from": "the Materials Project"}, {"formula": "Mo", "share_of_atoms": 0.167}, {"formula": "EuSe", "space_group": "Fm-3m", "share_of_atoms": 0.133, "formation_energy_eV_per_atom": -2.331, "structure_is_from": "the Materials Project"}], "energy_above_that_mixture_meV_per_atom": -15}, "structure": {"cell": {"a": 9.598, "c": 12.063}, "sites": [["Eu", "3a", 0, 0, 0], ["Mo", "18f", 0.0146, 0.1666, 0.4083], ["Se", "6c", 0, 0, 0.243], ["Se", "18f", 0.0021, 0.3718, 0.2506]], "relaxed_in": "r²SCAN", "before_relaxation": {"source": "a calculated one from the Materials Project", "space_group": "R-3", "cell": {"a": 9.604, "c": 12.12}, "sites": [["Eu", "3a", 0, 0, 0], ["Mo", "18f", 0.0164, 0.1693, 0.4073], ["Se", "6c", 0, 0, 0.2427], ["Se", "18f", 0, 0.3725, 0.25]]}}, "notes_on_the_results": {"notes": ["Through its 8 Se, Eu shares edges with 6 Mo, and corners with 18 Mo. Through its 5 Se, Mo shares edges with 1 Eu and 5 Mo, and corners with 3 Eu and 4 Mo (Mo–Se–Mo 123 to 135°).", "The formation energy is relative to distorted bcc Eu (antiferromagnetic in r²SCAN), bcc Mo and trigonal Se.", "The relaxed crystal is itself among the listed phases, one from the Materials Project, and the Materials Project or the COD lists a sample in its space group.", "The magnetic order is undecided, since the lowest states are too close to rank with confidence.", "The starting structure's symmetry leaves electrons in a partly filled degenerate level, so strains that split it were tried too, and led to this state.", "A distortion to a lower symmetry strains the crystal by up to 0.7% and shifts atoms by up to 0.03 Å, which is averaged out in the structure that is given. Before that averaging, Eu has 8 Se at 2.93 to 3.24 Å.", "Its Fermi level lies about 0.3 eV below a gap of about 1.1 eV, with 4 holes between them for every 30 atoms. r²SCAN puts europium's filled 4f states too high, which often closes a gap. In that functional the crystal's electrons nearly fill whole bands, so the real one may well be a semiconductor."]}, "run_times": {"relaxation_and_ground_state": ["r²SCAN single point, 2 runs (15 atoms, spin-polarised): 22 s (54 k-points, light settings) and 25 s (32 k-points) on 4 vCPUs (AMD EPYC).", "r²SCAN single point, 14 runs (spin-polarised): from 12 s (15 atoms, 54 k-points, light settings) to 1.8 min (30 atoms, 160 k-points) on 16 vCPUs (AMD EPYC), summing to 10 min.", "r²SCAN relaxation, 3 runs (15 atoms, spin-polarised): from 47 s (128 k-points, 6 steps) to 2.0 min (128 k-points, 10 steps) on 16 vCPUs (AMD EPYC), summing to 4.0 min.", "r²SCAN single point with band energies (30 atoms, 144 k-points, bands at 226 k-points, spin-polarised): 4.7 min on 16 vCPUs (AMD EPYC).", "Together these used 5.1 vCPU-hours."]}}